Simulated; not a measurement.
{"formula": "Sc6Sb3As2Te", "space_group": "C2/m", "property": "orbital make-up of the electronic states", "method": {"name": "r²SCAN, with Löwdin's projections of the states", "program": "our DFT code", "known_error": "In our tests on 61 crystals, our DFT code and VASP agreed within 0.05 eV on a centre and 1 point on a share nine times in ten, but another choice of orbitals often changes a share by 10 to 60% of itself, and typically moves a centre by 0.1 eV, or by 0.3 for an early metal's d and 0.7 for a metal's p."}, "notes": ["Our DFT code projects the states on free atoms' orbitals, made orthogonal by Löwdin's method, and our own script averages over energy, so counts and shares are approximate.", "A shell's centre is the mean energy of the middle 80% of its filled states, over all its element's atoms, and its marks are the means around their 10% and 90% points. Its count includes its share of the bonds, so a formally empty shell has one too.", "Energies are from the Fermi level, and states are counted down to −17 eV. A shell may have gaps between its marks, so its centre is a mean and needn't be a level. Weight in a distant band can pull a mark far out, and the centre too.", "Densities of states are of both spins, and are converged to about 5%, except beside narrow peaks and in dips. Those at the Fermi level are averaged over about 0.1 eV, so beside a steep edge they take in its tail.", "The rest of the states lies in shells that aren't named, such as most elements' outer s, or in no orbital, as between the atoms. Most metals' empty p shells aren't projected on, so their neighbours' counts and shares take in part of that weight.", "The d shell of Sc is wide enough to take in part of the neighbours' states, so its weight in the filled states and at the Fermi level can be too high.", "These states are calculated without spin–orbit coupling, which would split Sb 5p and Te 5p."], "values": {"filled_shells": {"Sc 3d": {"electrons_per_atom": 1.8, "centre_eV": -2.69, "lower_mark_eV": null, "upper_mark_eV": -0.8}, "Sb 5s": {"electrons_per_atom": 1.6, "centre_eV": -9.63, "lower_mark_eV": -10.2, "upper_mark_eV": -8.2}, "Sb 5p": {"electrons_per_atom": 4.0, "centre_eV": -2.74, "lower_mark_eV": -4.6, "upper_mark_eV": -1.4}, "As 4s": {"electrons_per_atom": 1.6, "centre_eV": -11.24, "lower_mark_eV": -11.6, "upper_mark_eV": -10.2}, "As 4p": {"electrons_per_atom": 4.1, "centre_eV": -3.12, "lower_mark_eV": -4.6, "upper_mark_eV": -2.0}, "Te 5s": {"electrons_per_atom": 1.7, "centre_eV": -12.64, "lower_mark_eV": -12.9, "upper_mark_eV": -11.3}, "Te 5p": {"electrons_per_atom": 4.6, "centre_eV": -4.24, "lower_mark_eV": -5.4, "upper_mark_eV": -2.5}}, "states_at_the_fermi_level_per_eV_per_atom": 0.23, "mean_states_per_eV_per_atom_in_ranges_from_the_fermi_level": {"−1.5 to 0 eV": 0.22, "−0.3 to 0 eV": 0.19, "0 to 0.3 eV": 0.33, "0 to 1.5 eV": 0.79}, "shares_at_the_fermi_level_percent": {"Sc 3d": 80, "Sb 5p": 9, "As 4p": 3, "Te 5p": 2, "the rest": 6}, "states_at_the_fermi_level_per_eV_per_atom_of_its_element": {"Sc 3d": 0.37, "Sb 5s": 0.001, "Sb 5p": 0.08, "As 4s": 0.001, "As 4p": 0.049, "Te 5s": 0.002, "Te 5p": 0.059}}, "structure": {"cell": {"a": 17.722, "b": 4.051, "c": 8.155, "beta": 103.49}, "sites": [["Sc", "4i", 0.1725, 0, 0.0729], ["Sc", "4i", 0.1725, 0, 0.6018], ["Sc", "4i", 0.4915, 0, 0.2388], ["Sb", "2a", 0, 0, 0], ["Sb", "4i", 0.3378, 0, 0.6677], ["As", "4i", 0.3318, 0, 0.1654], ["Te", "2c", 0, 0, 0.5]], "relaxed_in": "r²SCAN", "starting_structure": "a calculated one from the Alexandria database"}, "ground_state": {"method": "r²SCAN", "program": "our DFT code", "energy_above_hull_meV_per_atom": 37, "magnetic_order": "none"}, "notes_on_the_results": {"notes": ["Part of Sc 3d lies far down, among the s bands, which pull its lower mark down to −7.0 eV, so that isn't given as a value.", "Within 1.5 eV of the Fermi level the density of states, per eV and atom and averaged over about 0.1 eV, is highest (1.76) at the upper end of that range. Within 1.5 eV of the Fermi level it is lowest (0.13) at −0.65 eV."]}, "run_times": {"this_property": ["Our DFT code, r²SCAN single point with density of states (12 atoms, 405 k-points, 2,601-point k-mesh for the density of states): 1.7 min on 16 vCPUs (AMD EPYC)."]}}